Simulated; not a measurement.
{"property": "core-level binding energies and their shifts (XPS)", "surface": "amorphous Al₂O₃ with 7.2 OH per nm²", "species": "C2H2 (acetylene), after a reaction on the surface. It has become C2H3O (with OH from the slab, bonded to the surface's Al). Within the slab 1 Al–O bond opened.", "structure_from": "r²SCAN+rVV10 in our DFT code relaxed it, after a search with a learned potential. That search was for the whole adsorbate and met this product on the way, so other products may lie lower, and the barrier to it wasn't calculated. In that functional it lies at -0.80 eV from the clean slab and the free adsorbate.", "series": ["Core levels of the products of the adsorption of the C2 hydrocarbons on amorphous Al₂O₃ with 7.2 OH per nm², changing the order of the C–C bond", "Core levels of the products of the adsorption of C2H2 on hydroxylated amorphous oxides, changing the oxide"], "slab": "The slab was cut from a glass that the learned potential PET-MAD-S 1.6 quenched from the melt, and that r²SCAN+rVV10 relaxed to zero stress. Its lower part is held, and carries three split water molecules. That potential placed the water, and annealed the slab, and r²SCAN+rVV10 then chose among several forms. Here its cell has 36 Al, 61 O, 16 H and 2 C in all, on 1.11 nm², which makes 0.90 of the added species per nm². This is one patch of 1.1 nm² of one glass, whose sites differ from each other and from other patches'. The clean face is metastable, as a rearranged form of a slab of 111 atoms lies about 1.0 eV lower in r²SCAN+rVV10.", "definition": "A binding energy is the energy that takes one electron out of that atom's core shell, with the other electrons relaxed and the nuclei held, as in the main line of an X-ray photoelectron spectrum (XPS). It counts from the clean face's vacuum level, with the substrate's own lines held where they are on the clean face, as spectra are aligned in practice. A measured spectrum counts from the sample's Fermi level, and so lies several eV lower, so it's the distances between the lines here, the substrate's included, that compare with one. A shift is this line less the other, so that a positive one is a higher binding energy. Its initial-state part is the change in the depth of the shell's Kohn–Sham level without a hole, and its final-state part is the rest, which is negative where the hole is better screened. Satellites, multiplets and vibrations are left out.", "method": "Plane-wave PAW DFT in VASP 6.6.1, in r²SCAN, HSE06 and PBEsol, all on that one structure, with a cutoff of 450 eV, real-space projectors, Gaussian smearing of 0.05 eV, the Γ point, and the Coulomb kernel cut off across the vacuum. The PAW files are Al_GW, O, H and C. Each energy is the difference of two self-consistent total energies, with and without the hole (ΔSCF). The hole is spherical and has no spin, and the rest of the core is frozen. The runs have no spin. The electron leaves the slab. Our own classical correction turns the thin slab, with a hole in every cell, into a thick solid with one hole. It treats the hole as a charge in a layered dielectric (after Komsa and Pasquarello, Phys. Rev. Lett. 110, 095505, 2013), whose permittivity is the slab's own answer to a field in r²SCAN. With a hole the bands' fillings are held, with few or no empty bands, so VASP's warnings of too few bands and of their order are expected. The energy is minimised until a step gains under 3 meV, or for at most 16 steps (twice, if those still gain over 30), in PBEsol from the ground state's orbitals, and then in each other functional from the last one's. That aims at the state which grows out of the ground state, though where the hole pulls an empty level down, electrons can drift into it. Charges are Bader's, from critic2, and count the hole's own. They're only a rough guide to a shift, since a hole makes its atom's basin swell, and the border between two atoms of one element moves easily. So a species' gain of Bader electrons overstates what the hole draws from the slab, most of all where its atom is bonded to the surface. A bond here is a distance within about 0.4 Å of the sum of two covalent radii.", "scale": "The calculation gives only differences, so each functional is made to match one measured line of each element, which no shift depends on: C 1s at 290.84 eV in CH4 gas (as given by Wang and Chong, 2025); Al 2p3/2 at 72.7 eV from the Fermi level in aluminium (as given by Preobrajenski et al., 2021), with HSE06 made to match r²SCAN on AlCl3 gas instead; O 1s at 539.9 eV in H2O gas (as given by Ozaki et al., 2016). ", "known_errors": "Our lab check was on OH, water and small molecules on oxides, half of them on TiO₂. r²SCAN missed 14 measured shifts between two lines of one element in one sample by 0.30 eV on average, or 11% of their mean size (HSE06 by 0.31 eV and PBEsol by 0.29 eV), and by 1.1 at most, and had the right sign in 14 of the 14 of 0.2 eV or more. It missed 4 distances between lines of unlike elements by 0.34 eV on average, or 0.16% (HSE06 by 0.26 eV and PBEsol by 0.53 eV), and by 0.5 at most. That met our own marks. The scale of Al is set in a metallic crystal, and carries over to other materials less well. On such scales r²SCAN's binding energies of gases were off from measurements by -0.1 to +0.1 eV for Sn, -1.2 to -0.3 eV for Ti, -1.1 to -0.3 eV for Cr, +0.3 to +0.4 eV for Fe and +0.2 to +0.9 eV for Co (at most 0.3%), and no other element was tested. A distance between such a line and another element's has that error too, and shifts between like compounds should be surer. On the molecules by which we chose the PAW files, r²SCAN's shifts differed on average from those of all-electron PySCF, whose whole core relaxes, by 0.05 eV for C (1%; 10 molecules; 0.03 eV in the final-state part alone), 0.15 eV for Al (6%; 6 molecules; 0.09 eV in the final-state part alone) and 0.03 eV for O (2%; 8 molecules; 0.05 eV in the final-state part alone). In tests on a few insulators and semiconductors, a line moved by 0.03 eV on average and 0.16 at most with the holes twice as far apart, at the same coverage (21 holes, in PBEsol); by 0.03 eV on average and 0.10 at most with a thicker slab (9 holes, in PBEsol); by 0.01 eV on average and 0.08 at most with a finer k-mesh (15 holes, in PBEsol); by 0.03 eV on average and 0.13 at most with a cutoff of 600 eV and exact projectors (9 holes, in r²SCAN). Between our thin slabs of one compound, the distance of the substrate's own lines from each other varies by up to about 0.4 eV (0.7 in SrTiO₃). No shift of a surface species from a free molecule was checked against measurements, and such a one also has the error of the face's vacuum level. The lines are for this coverage, and include the field of the species in the other cells. In three PBEsol tests outside metals, a quarter of the coverage moved a line by 0.14 to 0.37 eV, or 14 to 27% of the species' change to the vacuum level. A line also depends on its structure: bonds 0.02 Å shorter moved one molecule's Hf 4f by 0.22 eV.", "substrate": {"about": "Its own lines are of a hole on one atom near the clean slab's middle, which is only 5 Å under its outermost atoms, moved by their initial-state shifts to the mean of that element's atoms there.", "binding_energy_eV": {"Al 2p3/2": {"r²SCAN": 79.2, "HSE06": 79.16, "PBEsol": 78.93}, "O 1s": {"r²SCAN": 536.03, "HSE06": 535.99, "PBEsol": 536.04}}, "standard_deviation_of_those_atoms'_levels_in_r²SCAN_eV": {"Al": 0.38, "O": 0.44}, "electronic_permittivity_in_the_slab's_middle_in_r²SCAN": 2.8, "change_of_the_vacuum_level_from_the_clean_face's_in_r²SCAN_eV": -0.37}, "lines": [{"line": "C 1s", "atom": "C1", "which_is": "C in C2H2, bonded to H and C, and to O of the surface", "atoms_like_it_with_itself": 1, "bond_lengths_ang": {"H": [1.09], "C": [1.33], "surface O": [1.38]}, "height_over_the_clean_face's_outermost_heavy_atom_ang": 0.0, "binding_energy_eV": {"r²SCAN": 290.97, "HSE06": 291.05, "PBEsol": 290.94}, "shifts": [{"from": "free C2H2's C bonded to H and C", "eV": {"r²SCAN": -0.39, "HSE06": -0.36, "PBEsol": -0.53}, "initial-state_part_in_r²SCAN_eV": 1.23, "final-state_part_in_r²SCAN_eV": -1.62}], "in_r²SCAN": {"bader_charge_without_and_with_the_hole_e": [0.2, -0.6], "species'_gain_of_bader_electrons_with_the_hole": 0.66, "correction_for_the_hole's_images_already_included_eV": 2.97}}, {"line": "C 1s", "atom": "C2", "which_is": "C in C2H2, bonded to H and C, and to Al of the surface", "atoms_like_it_with_itself": 1, "bond_lengths_ang": {"H": [1.09], "C": [1.33], "surface Al": [1.95]}, "height_over_the_clean_face's_outermost_heavy_atom_ang": 0.1, "binding_energy_eV": {"r²SCAN": 288.08, "HSE06": 288.18, "PBEsol": 288.2}, "shifts": [{"from": "free C2H2's C bonded to H and C", "eV": {"r²SCAN": -3.28, "HSE06": -3.22, "PBEsol": -3.27}, "initial-state_part_in_r²SCAN_eV": -1.4, "final-state_part_in_r²SCAN_eV": -1.88}], "in_r²SCAN": {"bader_charge_without_and_with_the_hole_e": [-0.38, -1.4], "species'_gain_of_bader_electrons_with_the_hole": 0.3, "correction_for_the_hole's_images_already_included_eV": 2.97}}, {"line": "Al 2p3/2", "atom": "Al3", "which_is": "surface Al bonded to 4 O, and to C of the species", "atoms_like_it_with_itself": 1, "bond_lengths_ang": {"O": [1.78, 1.86, 1.92, 2.15], "species C": [1.95]}, "height_over_the_clean_face's_outermost_heavy_atom_ang": -1.4, "binding_energy_eV": {"r²SCAN": 79.1, "HSE06": 79.07, "PBEsol": 78.87}, "shifts": [{"from": "the substrate's own line", "eV": {"r²SCAN": -0.1, "HSE06": -0.08, "PBEsol": -0.06}, "initial-state_part_in_r²SCAN_eV": -0.23, "final-state_part_in_r²SCAN_eV": 0.13}], "in_r²SCAN": {"bader_charge_without_and_with_the_hole_e": [2.45, 2.77], "correction_for_the_hole's_images_already_included_eV": 2.77}}, {"line": "O 1s", "atom": "O4", "which_is": "surface O bonded to H, and to C of the species", "atoms_like_it_with_itself": 1, "bond_lengths_ang": {"H": [0.98], "species C": [1.38]}, "hydrogen_bonds": ["donated to O, 1.94 Å from the H"], "height_over_the_clean_face's_outermost_heavy_atom_ang": -1.1, "binding_energy_eV": {"r²SCAN": 537.88, "HSE06": 537.86, "PBEsol": 537.84}, "shifts": [{"from": "the substrate's own line", "eV": {"r²SCAN": 1.85, "HSE06": 1.87, "PBEsol": 1.8}, "initial-state_part_in_r²SCAN_eV": 1.35, "final-state_part_in_r²SCAN_eV": 0.5}], "in_r²SCAN": {"bader_charge_without_and_with_the_hole_e": [-1.26, -0.82], "correction_for_the_hole's_images_already_included_eV": 2.86}}], "agreement_of_the_functionals": {"shifts_whose_sign_they_agree_on": 3, "shifts_whose_sign_they_disagree_on": 0, "other_shifts_within_0.1_eV_of_zero_in_one_or_more": 1, "their_mean_span": "0.08 eV, or 6% of the shifts' mean size"}, "clean_face's_top_atoms'_binding_energies_in_r²SCAN_eV": ["O bonded to H and 2 Al, 1.3 Å deep: 537.32", "O bonded to H and 2 Al, 2.4 Å deep: 537.54", "Al bonded to 5 O, 1.4 Å deep: 79.40", "Al bonded to 5 O, 3.2 Å deep: 79.84", "O bonded to H and Al, 0.0 Å deep: 536.31", "O bonded to H and Al, 0.5 Å deep: 537.19", "O bonded to H and 3 Al, 2.9 Å deep: 537.35", "Al bonded to 6 O, 2.8 Å deep: 79.67", "O bonded to 3 Al, 2.8 Å deep: 535.97", "O bonded to 3 Al, 2.8 Å deep: 536.76", "Al bonded to 4 O, 3.0 Å deep: 79.31", "O bonded to 2 Al, 2.5 Å deep: 535.84"], "structure": {"about": "In Å, with z along the outward normal. The atoms with lines are numbered, and the rest of the species and the slab's nearest atoms follow.", "cell_ang": [[10.363, 0.0, 0.0], [-0.074, 10.699, 0.0], [0.0, 0.0, 23.0]], "atoms": ["C1 0.00 0.00 0.00", "C2 -1.04 0.83 0.03", "Al3 -2.26 1.05 -1.48", "O4 0.40 -0.65 -1.15", "H -1.18 1.29 1.01", "H 0.65 -0.22 0.85", "H 0.92 -1.45 -0.92", "O -2.81 2.68 -1.98", "O -2.12 -0.51 -2.48", "O -3.85 0.12 -0.94", "O -0.78 1.47 -2.99", "H -4.60 0.39 -0.43", "Al -0.66 -0.26 -3.58", "Al -3.34 -1.47 -1.69", "H 0.15 1.81 -2.66", "Al -1.79 2.90 -3.53", "O 1.74 -3.19 -0.70", "H -0.39 -3.48 -1.53", "O -0.13 -1.94 -3.80", "H 3.01 -2.11 -1.52", "O 1.23 -0.02 -4.04", "O -3.82 1.69 -4.17", "O 2.97 -2.22 -2.48", "H -2.41 -2.42 0.24", "O 1.56 2.31 -2.54", "H 1.40 -3.78 -0.03", "Al 2.40 1.14 -3.50", "Al -3.83 4.17 -2.25"]}, "run_times": ["the ground state of a slab in VASP, in PBEsol and then r²SCAN and then HSE06, with its answer to a field (115 atoms): 694 s on 16 vCPUs (AMD EPYC).", "a core hole of a slab in VASP, in PBEsol and then r²SCAN and then HSE06, 4 runs (115 atoms): 300 to 397 s each on 16 vCPUs (AMD EPYC)."]}